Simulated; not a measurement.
{"formula": "Pb3O4", "space_group": "P4_2/mbc", "property": "relaxed structure and ground state", "method": {"name": "r²SCANh", "program": "dft", "in_general": "The crystal is relaxed with density functional theory in a plane-wave PAW code, using r²SCANh, a hybrid of r²SCAN with a tenth of exact exchange, with spin. DFT starts from a learned potential's guess (PET-MAD or PET-OMat) where that lies near the starting structure, and from the starting structure too where the guess goes far. A few collinear magnetic orders are tried wherever a moment survives, and the relaxation keeps the starting symmetry unless such an order lowers it. All this is at 0 K, for perfectly ordered crystals, without zero-point energy, spin–orbit coupling, a Hubbard U or long-range dispersion forces. Here r²SCAN relaxes each crystal first and searches its magnetic orders. r²SCANh then relaxes it again on a coarser k-mesh, and its energy is corrected to the usual mesh by the change that r²SCAN shows between the two. That leaves an error of about 2 meV per atom in an insulator, and up to 20 in a metal. Where both functionals give a crystal no moments and a gap of over 0.15 eV, and r²SCAN shows that the coarser mesh displaces its structure, that is corrected in the same way.", "caveats": ["Spin–orbit coupling, which is left out, may narrow this gap. In our tests on 186 insulators with lead, pooled over methods from PBE and r²SCAN to hybrids and G₀W₀, it took 0.3 eV off the gap in the median, and up to 1.4."]}, "structure": {"cell": {"a": 8.893, "c": 6.588}, "sites": [["Pb", "4d", 0, 0.5, 0.25], ["Pb", "8h", 0.146, 0.1645, 0], ["O", "8g", 0.3296, 0.8296, 0.25], ["O", "8h", 0.0952, 0.6326, 0]], "relaxed_in": "r²SCANh", "starting_structure": "a measured one from the Crystallography Open Database", "before_relaxation": {"space_group": "P4_2/mbc", "cell": {"a": 8.811, "c": 6.563}, "sites": [["Pb", "4d", 0, 0.5, 0.25], ["Pb", "8h", 0.14, 0.163, 0], ["O", "8g", 0.329, 0.829, 0.25], ["O", "8h", 0.096, 0.637, 0]]}}, "values": {"volume_Å3_per_atom": 18.61, "density_g_per_cm3": 8.74, "formation_energy_eV_per_atom": -1.136, "band_gap_eV": 2.16, "least_direct_gap_eV": 2.24, "magnetic_order": "none"}, "measured": ["Measured at 293 K: a = 8.811 Å and c = 6.563 Å (Gavarri and Weigel, Journal of Solid State Chemistry, 1975; COD 9012124). The relaxed volume is 2.3% larger. In the measured cell, the relaxed fractional coordinates put every atom within 0.06 Å of its measured place."], "notes_on_the_results": {"notes": ["Relaxed Pb₃O₄: space group P4_2/mbc, 28 atoms in the primitive cell, 18.61 Å³ per atom, 8.74 g/cm³", "Neighbours: Pb1 has 6 O (2 at 2.14 and 4 at 2.20 Å) [PbO₆ octahedron, angles 83 to 99°]. Pb2 has 4 O (2 at 2.22, 1 at 2.32 and 1 at 2.80 Å) [PbO₃ trigonal pyramid]. O1 has 3 Pb (1 at 2.14 and 2 at 2.22 Å). O2 has 4 Pb (2 at 2.20, 1 at 2.32 and 1 at 2.80 Å). The shortest Pb–Pb distance is 3.29 Å.", "Formation energy: −1.136 eV per atom, from fcc Pb (space group Fm-3m) and O₂ molecules.", "Magnetism: no moments.", "r²SCAN had relaxed the crystal to 18.76 Å³ per atom.", "Band gap (r²SCANh): 2.16 eV, indirect, from M to Γ. The least direct gap is 2.24 eV, at Γ. Spin–orbit coupling, which is left out, may narrow this gap. In our tests on 186 insulators with lead, pooled over methods from PBE and r²SCAN to hybrids and G₀W₀, it took 0.3 eV off the gap in the median, and up to 1.4. On this structure r²SCAN's gap is 1.58 eV, and its least direct gap is 1.66 eV."]}, "run_times": {"this_calculation": ["r²SCAN single point, 4 runs (28 atoms): from 13 s (3×3×3 k-mesh) to 48 s (16 k-points, spin-polarised) on 4 vCPUs (Intel Xeon), summing to 1.8 min.", "r²SCAN relaxation (28 atoms, 16 k-points, 5 steps): 46 s on 4 vCPUs (Intel Xeon Platinum 8375C).", "r²SCANh relaxation (28 atoms, 3×3×3 k-mesh, 5 steps): 94 s on 16 vCPUs (Intel Xeon 6975P-C).", "r²SCAN single point with band energies, 2 runs (28 atoms, 16 k-points): 21 s (bands at 22 k-points) and 95 s (bands at 59 k-points) on 4 vCPUs.", "r²SCANh single point (28 atoms, 16 k-points): 29 s on 16 vCPUs (Intel Xeon 6975P-C).", "Together these used 51 vCPU-minutes."]}}